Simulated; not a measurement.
{"formula": "AgAu2Zn6", "space_group": "C2/m", "property": "optical response and colour of a metal", "method": {"name": "r²SCAN", "program": "dft", "known_error": "In our tests on 21 metals, its reflectance near 633 nm missed the measured one by 4 percentage points in the median, but by 19 to 28 in copper, TiN and AuAl₂, and in an earlier test by 38 in VN."}, "notes": ["The spectrum is that of independent particles, without local fields or spin–orbit coupling. The free electrons' damping isn't calculated, but taken as 0.1 eV. The transitions between bands are smeared by 0.1 eV, and their lifetimes, which would smooth peaks and dips, are left out.", "A reflectance is a flat surface's at normal incidence, and the colour is that of its mirror reflection in daylight. They and ε are means over polarisations. The film is free-standing and has that mean ε, and the sunlight is AM1.5G. The sphere is far smaller than the wavelength, and a value for a range is a mean over photon energy.", "r²SCAN puts the filled d bands of Au too high, so any transitions from them begin too low, in a true metal by some tenths of an eV.", "The lowest plasmon is taken as the first energy at which ε₁ rises through zero with an ε₂ under 2, or under 5 if that zero is sharp. The strongest peak of energy loss can lie far higher. Over 8 eV ε₁ often grazes zero, so the plasmon can be many eV wide, and another zero could have counted. Its energy hasn't been tested against measurement.", "The remaining notes are on the crystal's structure and ground state.", "The crystal's structure is within 0.1 Å of space group Immm."], "values": {"unscreened_plasma_energy_of_free_electrons_eV": 7.79, "least_unscreened_plasma_energy_over_polarisations_eV": 6.79, "polarisation_of_plasmon_and_onset": "in the direction in which the crystal conducts best", "lowest_plasmon_eV": 10.22, "interband_onset_eV": null, "reflectance_percent": {"450 nm": 63, "550 nm": 78, "633 nm": 82, "650 nm": 82}, "permittivity_at_633_nm": {"ε1": -20, "ε2": 14}, "interband_ε2": {"0.5 eV": 64, "0.75 eV": 33, "1 eV": 29, "1.25 eV": 24, "1.5 eV": 18, "2 eV": 13, "3 eV": 9.3, "5 eV": 4.0}, "plasmonic_quality_−ε1/ε2_at_633_nm": 1.4, "colour_CIELAB": {"L*": 91, "a*": 0, "b*": 11, "C*": 11}, "sunlight_absorbed_by_an_opaque_piece_percent": 20, "daylight_through_a_10_nm_film_percent": 29, "width_of_hyperbolic_range_eV": 0.0, "absorption_of_a_small_sphere_in_water_um2_per_um3": {"400 to 700 nm": 17, "700 to 1350 nm": 2.1}, "mean_interband_ε2_from_800_to_2500_nm": 30}, "structure": {"cell": {"a": 13.532, "b": 7.281, "c": 3.092, "beta": 102.93}, "sites": [["Ag", "2a", 0, 0, 0], ["Au", "4i", 0.3316, 0, 0.3313], ["Zn", "4h", 0, 0.3062, 0.5], ["Zn", "8j", 0.1658, 0.198, 0.1666]], "relaxed_in": "r²SCAN", "starting_structure": "a calculated one from the Alexandria database"}, "ground_state": {"method": "r²SCAN", "program": "dft", "energy_above_hull_meV_per_atom": 63, "magnetic_order": "none"}, "notes_on_the_results": {"notes": ["The free electrons' plasma energy is 7.79 eV (8.5 perpendicular to the bc plane, 8.0 along b and 6.8 along c). The plasmon is given for light polarised in the direction in which the crystal conducts best. That polarisation's ε₁ first rises through zero at 8.28 eV, but with an ε₂ of 2.0 that is too damped to count as a plasmon. With such a loss a zero counts only if its width is under a fifth of its energy, and this one's width is more than that energy. The lowest zero that is sharp, or has little loss, is the plasmon at 10.22 eV.", "For light polarised in the direction in which the crystal conducts best, the ε₂ of the transitions between bands is already over 1 at 0.3 eV, the lowest energy that is looked at, so no onset is given. A clear window, in which it stays under 1 just above the plasmon, is looked for only where the plasmon lies under 5 eV.", "At 633 nm, by axis, ε is −21 + 4.9i perpendicular to the bc plane, −19 + 10i along b and −19 + 27i along c. Depending on the polarisation, the reflectance runs from 73 to 91%, a contrast of 18 points.", "The absorption of a small sphere of it in water has no strong, clear peak between 0.5 and 5 eV, but rises to 132 μm² per μm³ by 5 eV. The sphere's plasmon needs ε₁ near −3.5 and a small ε₂."]}, "run_times": {"this_property": ["r²SCAN single point with independent-particle optics (9 atoms, 432 k-points, 216-point k-mesh for the optics, 111 bands, k·p interpolation between the k-points): 3.5 min on 4 vCPUs (Intel Xeon)."]}}